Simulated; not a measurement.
{"formula": "SrAuVTe3", "space_group": "P2_1/m", "property": "plasma frequency and Fermi velocity", "method": {"name": "r²SCAN+rVV10", "program": "The DFT code and BoltzTraP2 26.3.1", "known_error": "In our tests on 28 metals, its plasma frequencies missed the measured ones by 13% in the median and were mostly too high, most of all in the magnets Fe and FeSn, at 1.7 and 2.6 times the measured."}, "notes": ["BoltzTraP2 interpolated the bands from 480 irreducible k-points. The sums over the Fermi surface are at 300 K, without spin–orbit coupling. The plasma frequency is Drude's, unscreened. All electrons are taken to have one mean free path λ, which isn't calculated. Correlations that make electrons heavier are left out.", "These are the figures of the magnetic order that is given, and can change much with that order.", "The remaining notes are on the crystal's structure and ground state.", "r²SCAN+rVV10 can give a metal moments that are too large, or that the real one lacks, and can choose the wrong order."], "structure": {"cell": {"a": 8.118, "b": 4.221, "c": 9.792, "beta": 103.41}, "sites": [["Sr", "2e", 0.202, 0.25, 0.2654], ["Au", "2e", 0.083, 0.25, 0.5882], ["V", "2e", 0.6724, 0.25, 0.1644], ["Te", "2e", 0.1074, 0.25, 0.8714], ["Te", "2e", 0.5633, 0.25, 0.8663], ["Te", "2e", 0.7073, 0.25, 0.4538]], "relaxed_in": "r²SCAN+rVV10", "starting_structure": "a calculated one from the Open Quantum Materials Database"}, "values": {"plasma_frequency_eV": 1.22, "rms_fermi_velocity_1e5_m_per_s": 1.63, "resistivity_times_mean_free_path_1e-16_ohm_m2": 59.2, "lowest_plasma_frequency_eV": 0.86, "highest_plasma_frequency_eV": 1.57, "resistivity_times_mean_free_path_along_best_axis_1e-16_ohm_m2": 39.4, "resistivity_times_mean_free_path_along_worst_axis_1e-16_ohm_m2": 103, "spin_polarisation_of_current_percent": 58}, "ground_state": {"method": "r²SCAN+rVV10", "program": "dft", "energy_above_hull_meV_per_atom": 119, "magnetic_order": "ferromagnetic"}, "notes_on_the_results": {"notes": ["The plasma frequency is 1.57 eV along b, 1.12 at 5° from a and 0.86 at 5° from the normal to the ab plane, with a root mean square of 1.22.", "The resistivity times λ is 39.4 × 10⁻¹⁶ Ω m² along b, 64.3 at 5° from a and 103 at 5° from the normal to the ab plane, with a harmonic mean of 59.2.", "The mean plasma frequency is 1.09 eV for the majority spin and 0.56 eV for the minority spin, which add in squares. In these sums the two spins have 0.54 and 0.04 states per eV and atom, with root-mean-square velocities of 1.50 and 2.85 × 10⁵ m/s. With one relaxation time, the current's spin polarisation is 58%, in favour of the majority spin."]}, "run_times": {"this_property": ["r²SCAN+rVV10 single point with band energies, 5 runs (12 atoms, 280 k-points, spin-polarised): from 48 s (bands at 182 k-points) to 89 s (bands at 320 k-points) on 16 vCPUs (AMD EPYC), summing to 5.6 min.", "BoltzTraP2, band interpolation and Boltzmann transport, 3 runs (12 atoms, 10 bands): from 3 s (72 irreducible k-points) to 3 s (480 irreducible k-points) on 4 vCPUs (AMD EPYC), summing to 9 s.", "Together these used 90 vCPU-minutes."]}}